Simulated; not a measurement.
{"formula": "Tl6SCl4", "space_group": "P4/mnc", "property": "large polarons", "method": {"name": "r²SCAN+rVV10, by Fröhlich's model and Feynman's solution of it, from the band masses, the Born charges and the vibrations at Γ, with the response to a field in r²SCAN", "program": "dft", "known_error": "In our tests on six simple semiconductors and halides, the electrons' coupling lay within 20% of the value that follows from measurements in five (listed by Devreese, arXiv:cond-mat/0004497) and was half of it in CuCl (whose measured phonon we took from memory), and holes, edges of d or f bands and compounds of Pb, Bi or Po weren't tested."}, "notes": ["Spin–orbit coupling is left out. Where an edge is made of the levels of Tl, other than s levels, it can change that carrier's mass severalfold, and the other values change with the mass.", "Masses are in electron masses, at the polar phonons' energy from each band edge, and α is the Fröhlich coupling. The model leaves out short-range forces, which can trap a carrier whatever its α.", "The remaining notes are on the crystal's structure and ground state.", "Without spin–orbit coupling, the gap in r²SCAN+rVV10 of a halide of Tl or Pb is typically about 10% too narrow.", "With spin–orbit coupling a gap in r²SCAN+rVV10 is usually too narrow, so it needn't be nearer the real one than the gap without."], "caution": "Some of these results are doubtful; see the notes after them.", "values": {"electron_frohlich_coupling": 1.72, "electron_polaron_binding_meV": 39, "electron_polaron_mass_m_e": 0.46, "hole_frohlich_coupling": 1.91, "hole_polaron_binding_meV": 43, "hole_polaron_mass_m_e": 0.48, "mean_longitudinal_polar_phonon_meV": 22}, "structure": {"cell": {"a": 8.311, "c": 9.167}, "sites": [["Tl", "4e", 0, 0, 0.3069], ["Tl", "8h", 0.1223, 0.328, 0], ["S", "2a", 0, 0, 0], ["Cl", "8g", 0.1635, 0.6635, 0.25]], "relaxed_in": "r²SCAN+rVV10", "starting_structure": "a calculated one from the Materials Project"}, "ground_state": {"method": "r²SCAN+rVV10", "program": "dft", "energy_above_hull_meV_per_atom": 0, "magnetic_order": "none"}, "notes_on_the_results": {"notes": ["ε∞ is 6.17 and ε₀ is 23.3, and 1/ε∞ − 1/ε₀, as a mean over directions, is 0.119. The longitudinal polar modes that screen most lie between 16 and 29 meV.", "Electrons, at Γ: the conductivity mass is 0.33, and α uses ⟨√m⟩² = 0.33. Summed over the polar modes, α is 1.72, and with a mean phonon of 22 meV the length √(ħ/2mω) is 23.0 Å. The polaron is bound by 38.5 meV, and its mass is 0.46.", "Holes, at Γ: the conductivity mass is 0.28, and α uses ⟨√m⟩² = 0.40. Summed over the polar modes, α is 1.91, and with a mean phonon of 22 meV the length √(ħ/2mω) is 20.9 Å. The polaron is bound by 42.8 meV, and its mass is 0.48. With the band's anisotropy, the coupling is taken to add to the polaron's mass as α = 2.69 would in a round band. By direction and band, the masses run from about 0.11 to 1.1 or more, so one mass stands for them only roughly.", "The lowest vibration at Γ, at 17 cm⁻¹, is too near zero to tell whether the crystal would distort."]}, "run_times": {"this_property": ["r²SCAN+rVV10 finite-difference Γ-point phonons with their ground state (22 atoms, 36 k-points): 64 s on 16 vCPUs (AMD EPYC).", "r²SCAN DFPT permittivity and Born charges with their ground state (22 atoms, 36 k-points, 5×5×5 k-mesh for the density and further k-points of its own for the field's response): 1.8 min on 16 vCPUs (AMD EPYC).", "r²SCAN+rVV10 single point with band energies (22 atoms, 3×3×3 k-mesh, bands at 49 k-points): 17 s on 16 vCPUs (AMD EPYC).", "Together these used 50 vCPU-minutes."]}}